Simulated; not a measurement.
{"formula": "Rb2CrCl4F2", "space_group": "Fmmm", "property": "magnetic ordering temperature, exchange couplings and magnons", "method": {"name": "r²SCAN+U+rVV10 (U = 1 eV on Cr) fit to collinear orders' energies, with a classical Monte Carlo", "program": "The DFT code and UppASD 6.0.2", "known_error": "On oxides and fluorides with a U it was mostly too low, and came within a quarter of the measured ordering temperature for 7 of 9 in our first test but only 1 of 11 in a second, where it gave 0.1 to 2 times the measured one, and it was far too high for a ferromagnetic iodide."}, "notes": ["The couplings are from the energies of collinear orders, with the relaxed crystal held. 12 runs were made, in cells of up to 36 atoms. The k-meshes have 24 to 63 points.", "The magnons are from linear spin-wave theory without anisotropy.", "The Curie–Weiss temperature is much rougher than an ordering temperature, and can have the wrong sign where couplings compete.", "A coupling's neighbours are the number of such pairs that an atom of its first site has, on average.", "With the same couplings, quantum spins S would have mean-field and Curie–Weiss temperatures (S + 1)/S times as large as these classical ones.", "With a U the couplings and magnons may still be too strong. Classical spins order too low, which can hide that in the temperature.", "The remaining notes are on the crystal's structure and ground state.", "In our tests on five chlorides and bromides, the gap in r²SCAN with a U was up to 1.5 eV too narrow. We have tested no fluoride, whose gap may be several eV too narrow.", "r²SCAN+U+rVV10 can choose the wrong magnetic order, or give one to a crystal that really has none.", "With a U, an order of the d orbitals can distort a crystal far more than it really does."], "structure": {"cell": {"a": 9.186, "b": 9.557, "c": 9.865}, "sites": [["Rb", "8f", 0.25, 0.25, 0.25], ["Cr", "4a", 0, 0, 0], ["Cl", "8h", 0, 0.2407, 0], ["Cl", "8i", 0, 0, 0.2364], ["F", "8g", 0.1947, 0, 0]], "relaxed_in": "r²SCAN+U+rVV10 (U = 1 eV on Cr)", "starting_structure": "a calculated one, made by putting other elements into a structure from the Materials Project or the Crystallography Open Database and relaxing it with the learned potential PET-OMat"}, "values": {"neel_temperature_K": 3.1, "mean_field_temperature_K": 5.1, "curie_weiss_temperature_K": -5.5, "model_keeps_the_order": true, "magnon_bandwidth_meV": 1.4, "fastest_magnon_speed_km_per_s": 1.0, "slowest_magnon_speed_km_per_s": 0.19, "mean_spins_with_what_they_induce_μB": {"Cr": 2.0}, "chief_couplings": [{"pair": "Cr–Cr", "distance_Å": 6.63, "neighbours": 4, "spins": "parallel", "J_meV": -0.01}, {"pair": "Cr–Cr", "distance_Å": 6.74, "neighbours": 4, "spins": "opposed", "J_meV": -0.03}, {"pair": "Cr–Cr", "distance_Å": 6.87, "neighbours": 4, "spins": "opposed", "J_meV": -0.32}]}, "ground_state": {"method": "r²SCAN+U+rVV10", "program": "dft", "energy_above_hull_meV_per_atom": 75, "magnetic_order": "antiferromagnetic"}, "notes_on_the_results": {"notes": ["They are fitted to E = −Σ J e·e over pairs of unit vectors, so a positive J favours parallel spins. There are 4 couplings, out to 9.2 Å, which take in those of longer bonds. Of the couplings, 1 is too small to tell from none, and taken as none. The fit misses the energies by 0.00 meV per spin, where those energies span 1.4 meV per spin.", "All of one atom's couplings add up to: Cr +1.33 meV. In such a sum each counts as positive where it favours this order. In the model, parallel spins lie 1.4 meV per spin above this order, with the structure held.", "In the model this order is stable against every small turn, so no spiral, canting or other order lies lower.", "The remaining notes are on the crystal's structure and ground state.", "The crystal's relaxation began in space group I4/mmm with 9 atoms in the primitive cell, and didn't keep that symmetry."]}, "run_times": {"this_property": ["r²SCAN+U+rVV10 single point, 12 runs (spin-polarised): from 11 s to 56 s (both of those: 36 atoms, 24 k-points) on 16 vCPUs, summing to 6.0 min.", "UppASD, classical Heisenberg Monte Carlo temperature scan with the model's ground state and spin waves (2 spins and 12 couplings per cell, supercells of some thousands of spins): 27 s on 16 vCPUs (AMD EPYC).", "Together these used 1.7 vCPU-hours."]}}